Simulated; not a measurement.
{"formula": "C12H21BrO3", "space_group": "P-1", "property": "refractive index and optical absorption", "method": {"name": "r²SCAN+rVV10 by independent particles, moved to HSE06's gap, without excitons, local fields, phonons or spin–orbit coupling", "program": "dft", "known_error": "In our tests on three crystals of molecules or rare-gas atoms the refractive index was 6 to 9% too high, partly because their relaxed cells are denser than the measured ones."}, "notes": ["The onsets rest on HSE06's gap, which is too narrow in such crystals, and leave out excitons, which lower a real edge and so take back much of that error, or reverse it. In our two tests, that gap lay 0.3 and 0.4 eV above the measured edge of absorption.", "Coordinates of k are in the reciprocal axes of the conventional cell.", "The remaining notes are on the crystal's structure and ground state.", "In a crystal of molecules, the gap in r²SCAN+rVV10 was typically 35 to 45% narrower than by G₀W₀ in our tests."], "structure": {"cell": {"a": 6.4, "b": 7.419, "c": 14.401, "alpha": 95.74, "beta": 98.68, "gamma": 110.94}, "sites": [["C", "2i", 0.0446, 0.4046, 0.3345], ["C", "2i", 0.0545, 0.4401, 0.2322], ["C", "2i", 0.1187, 0.178, 0.9335], ["C", "2i", 0.1329, 0.6613, 0.2265], ["C", "2i", 0.1561, 0.6937, 0.1248], ["C", "2i", 0.1798, 0.6741, 0.8315], ["C", "2i", 0.2687, 0.5245, 0.4028], ["C", "2i", 0.3381, 0.7408, 0.3996], ["C", "2i", 0.348, 0.226, 0.9945], ["C", "2i", 0.3523, 0.7954, 0.3], ["C", "2i", 0.3851, 1.0112, 0.3022], ["C", "2i", 0.4289, 0.2252, 0.7236], ["H", "2i", 0.0017, 0.2483, 0.3356], ["H", "2i", -0.0041, 0.7067, 0.2438], ["H", "2i", 0.0942, 0.5601, 0.6429], ["H", "2i", 0.1439, 0.2325, 0.1783], ["H", "2i", 0.1732, 0.6684, 0.9064], ["H", "2i", 0.2069, 0.5835, 0.09], ["H", "2i", 0.2361, 0.8273, 0.8219], ["H", "2i", 0.2312, 0.036, 0.3114], ["H", "2i", 0.2586, 0.4971, 0.4754], ["H", "2i", 0.2759, 0.8398, 0.1226], ["H", "2i", 0.3057, 0.6163, 0.8129], ["H", "2i", 0.2802, 0.1244, 0.6713], ["H", "2i", 0.3548, 0.2974, 0.0654], ["H", "2i", 0.3821, 0.0933, 0.9985], ["H", "2i", 0.4041, 0.4806, 0.3825], ["H", "2i", 0.4302, 0.0613, 0.2367], ["H", "2i", 0.4064, 0.1851, 0.7935], ["H", "2i", 0.4782, 0.329, 0.9641], ["H", "2i", 0.433, 0.3732, 0.7248], ["H", "2i", 0.4981, 0.8283, 0.449], ["H", "2i", 0.5244, 0.1021, 0.3611], ["O", "2i", 0.003, 0.9813, 0.1128], ["O", "2i", 0.0609, 0.334, 0.9349], ["O", "2i", 0.2196, 0.3724, 0.1999], ["Br", "2i", 0.115, 0.8295, 0.4576]], "relaxed_in": "r²SCAN+rVV10", "starting_structure": "a measured one from the Crystallography Open Database"}, "values": {"refractive_index_at_long_wavelengths": 1.62, "electronic_permittivity": 2.63, "refractive_index_at_589_nm": 1.64, "refractive_index_at_589_nm_by_polarisation": {"at 27° from c": 1.6, "at 50° from a": 1.63, "at 40° from a": 1.69}, "birefringence_at_long_wavelengths": 0.084, "birefringence_at_589_nm": 0.09, "abbe_number": 59, "onset_of_direct_absorption_at_1_per_μm_eV": 6.11, "onset_above_band_gap_eV": 0.19, "onset_of_direct_absorption_at_10_per_μm_eV": 7.31, "direct_absorption_at_589_nm_per_μm": 0, "efficiency_of_an_ideal_solar_cell_0.5_μm_thick_by_direct_absorption_percent": 0.0}, "ground_state": {"method": "r²SCAN+rVV10", "program": "dft", "energy_above_hull_meV_per_atom": 113, "magnetic_order": "none"}, "notes_on_the_results": {"notes": ["Every transition is moved up by 1.17 eV, which makes the least direct gap 5.98 eV, as in HSE06. The band gap in HSE06 is 5.92 eV, and without phonons nothing is absorbed between the two.", "The transition across r²SCAN+rVV10's least direct gap, at the zone-boundary point k = (0.5, 0, −0.5), is forbidden or nearly so: its Kane energy 2|p|²/m is under 0.01 eV. The first transition at that point whose mean Kane energy is 1 eV or more lies 1.32 eV higher.", "Some polarisation reaches 1 per μm at 6.07 eV, and at 6.59 eV all of them do, a spread of 0.52 eV. The first polarisation lies at 48° from a and the last at 52° from c, 77° apart.", "Up to 13 eV, the mean ε₂, smoothed by 0.1 eV, has peaks of 2.1 at 7.7 eV, 1.7 at 8.7 eV and 2.2 at 9.7 eV.", "The remaining notes are on the crystal's structure and ground state.", "Its volume ends 6% smaller than in the measured structure from which it began. The calculation leaves out thermal and zero-point expansion."]}, "run_times": {"this_property": ["HSE06 single point with band energies (74 atoms, 12 k-points, bands at 7 k-points): 37 s on 32 vCPUs (Intel Xeon).", "r²SCAN+rVV10 single point with independent-particle optics (74 atoms, 30 k-points, 256 bands, k·p interpolation between the k-points): 77 s on 16 vCPUs (Intel Xeon).", "r²SCAN+rVV10 single point with independent-particle optics (74 atoms, 30 k-points, 1 k-point for the optics, 113 empty bands): 39 s on 16 vCPUs (Intel Xeon).", "Together these used 51 vCPU-minutes."]}}